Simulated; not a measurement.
{"formula": "Sr3Tc2O7", "space_group": "I4/mmm", "property": "magnetic ground state among collinear orders", "method": {"name": "r²SCAN", "program": "dft", "known_error": "On insulators without a U in our tests, it told rightly whether a magnet has a net moment or is an antiferromagnet in 124 of 135, missed measured ordered moments by 0.4 μB on average, and gave an order to 9 of 22 that really have none. Its competing phases and elements may have used any of our builds. Put on one zero, their energies agreed within 0.13 meV per atom in nine of ten, but about one magnetic run in fifty ended in another state."}, "notes": ["The moments are spins alone, and a site's is that within a sphere whose radius is about 0.4 of its atom's shortest bond. That holds only a third to three quarters of a 4d or 5d ion's spin.", "A label such as O2 counts that element's sites, in the structure's order."], "caution": "Some of these results are doubtful; see the notes after them.", "values": {"magnetic_order": "antiferromagnetic", "kind_of_order_is_decided_in_this_method": true, "net_moment_μB_per_formula_unit": 0.0, "site_moments_μB": {"Tc": [1.47, -1.47], "O2": [0.06, -0.06]}, "list_of_orders": [{"order": "the ground state's order (spins opposed in all of the Tc–Tc pairs at 3.98 Å, all at 4.06 Å and half at 6.78 Å)", "energy_meV_per_magnetic_atom": -345}, {"order": "spins opposed in all of the Tc–Tc pairs at 3.98 Å, none at 4.06 Å and half at 6.78 Å", "energy_meV_per_magnetic_atom": -299}, {"order": "spins opposed in half of the Tc–Tc pairs at 3.98 Å, all at 4.06 Å and half at 6.78 Å", "energy_meV_per_magnetic_atom": -218}, {"order": "spins opposed in half of the Tc–Tc pairs at 3.98 Å, none at 4.06 Å and half at 6.78 Å", "energy_meV_per_magnetic_atom": -158}, {"order": "parallel spins", "energy_meV_per_magnetic_atom": 0}]}, "structure": {"cell": {"a": 3.945, "c": 20.561}, "sites": [["Sr", "2a", 0, 0, 0], ["Sr", "4e", 0, 0, 0.1852], ["Tc", "4e", 0, 0, 0.4018], ["O", "2b", 0, 0, 0.5], ["O", "4e", 0, 0, 0.3037], ["O", "8g", 0, 0.5, 0.0973]], "relaxed_in": "r²SCAN", "starting_structure": "a calculated one from the Alexandria database"}, "ground_state": {"method": "r²SCAN", "program": "dft", "energy_above_hull_meV_per_atom": 0}, "notes_on_the_results": {"notes": ["By their coarse meshes of k-points, the list's energies can be several meV off.", "Spins are opposed in all of the Tc–Tc pairs at 3.95 Å and in all at 4.04 Å. The pairs that O bridges at over 140° are Tc–O–Tc at 3.95 Å (179°) and 4.04 Å (180°), all opposed.", "This is the lowest state found from nine collinear starts. The list's distances and energies, per Tc, are from rougher runs with fewer k-points, on the structure relaxed from parallel spins. With the two compared states relaxed and with the full k-points, this state lies 367 meV per Tc below parallel spins. The list leaves out further states, from −75 up. In the list, the state at 0 is a metal.", "Without a U, the gap in r²SCAN of a compound with moments on an open d shell can be several times too narrow."]}}